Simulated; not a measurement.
{"formula": "MgMnSe2", "space_group": "Pna2_1", "property": "relaxed structure and formation energy", "method": {"name": "r²SCAN+rVV10", "program": "dft"}, "notes": ["A learned potential took the relaxation's first steps, and DFT finished it. No distortion of lower symmetry was looked for, except any that an order of spins or orbitals brings, so the crystal may be unstable against one.", "The hull is built from a list of measured and predicted phases of these elements, in the same method. Most of those were relaxed by a learned potential and then loosely by DFT, which in a few left the potential's cell as it was.", "In our tests the cohesive energies of 22 transition metals missed by 0.4 eV per atom on average, and a compound carries its elements' errors in proportion.", "A label such as Se1 counts that element's sites, in the structure's order.", "The formation energy is relative to hcp Mg, antiferromagnetic δ-Mn (lower in r²SCAN+rVV10 than its usual form) and trigonal Se.", "Without a U, the gap in r²SCAN+rVV10 of a compound with moments on an open d shell can be several times too narrow.", "r²SCAN+rVV10 can choose the wrong magnetic order, or give one to a crystal that really has none."], "structure": {"cell": {"a": 7.206, "b": 8.333, "c": 6.767}, "sites": [["Mg", "4a", 0.0847, 0.1244, 0], ["Mn", "4a", 0.082, 0.6255, -0.001], ["Se", "4a", 0.0801, 0.6227, 0.6258], ["Se", "4a", 0.0864, 0.1274, 0.6199]], "relaxed_in": "r²SCAN+rVV10", "before_relaxation": {"source": "a guess, made by putting other elements into another crystal's structure, and relaxing or resizing it with learned potentials", "space_group": "Pna2_1", "cell": {"a": 7.273, "b": 8.405, "c": 6.813}, "sites": [["Mg", "4a", 0.0838, 0.1252, 0], ["Mn", "4a", 0.083, 0.6246, 0.0014], ["Se", "4a", 0.0822, 0.6235, 0.6258], ["Se", "4a", 0.0839, 0.1265, 0.6209]]}}, "values": {"formation_energy_eV_per_atom": -1.174, "energy_above_hull_meV_per_atom": 28, "cohesive_energy_eV_per_atom": 3.84, "band_gap_eV": 2.91, "gap_is_direct": false, "least_direct_gap_eV": 2.95, "density_g_per_cm3": 3.88, "volume_Å3_per_atom": 25.4, "magnetic_order": "antiferromagnetic", "kind_of_order_is_decided_in_this_method": true, "net_moment_μB_per_formula_unit": 0.0, "dimensions_of_bonding": 3, "is_polar": true, "nearest_neighbours_Å": {"Mn–Se": 2.53, "Mg–Se": 2.56}, "neighbours": {"Mg": "4 Se (2 at 2.56 and 2 at 2.57 Å) [MgSe₄ tetrahedron]", "Mn": "4 Se at 2.53 Å [MnSe₄ tetrahedron]", "Se1": "2 Mn at 2.53 Å and 2 Mg at 2.56 Å", "Se2": "2 Mn at 2.53 Å and 2 Mg at 2.57 Å"}, "lowest_mixture_of_other_formulas": [{"formula": "MgSe", "space_group": "Fm-3m", "share_of_atoms": 0.5, "formation_energy_eV_per_atom": -1.473, "structure_is_from": "the Materials Project"}, {"formula": "MnSe", "space_group": "P6_3/mmc", "share_of_atoms": 0.5, "formation_energy_eV_per_atom": -0.93, "structure_is_from": "the Materials Project"}], "energy_above_that_mixture_meV_per_atom": 28}, "notes_on_the_results": {"notes": ["Through its 4 Se, Mg shares corners with 4 Mg (Mg–Se–Mg 108 to 109°) and 8 Mn. Through its 4 Se, Mn shares corners with 8 Mg and 4 Mn (Mn–Se–Mn 110 to 111°).", "Another structure of this formula, one built by analogy with a form of ZnMnSe₂, in space group R3m, lies 6 meV per atom above the crystal.", "The relaxed crystal is itself among the listed phases, one built by analogy with a form of MgZnSe₂.", "The band gap is indirect, from the zone-boundary point k = (0.5, 0, 0) to Γ. The least direct gap lies at Γ. Here k is in the reciprocal axes of the conventional cell."], "on_the_method": {"known_error": "On compounds with a large volume per atom in our tests, it missed measured formation enthalpies by 0.06 eV per atom and volumes by 1.7% on average. Its competing phases and elements may have used any of our builds. Put on one zero, their energies agreed within 0.13 meV per atom in nine of ten, but about one magnetic run in fifty ended in another state."}}, "run_times": {"relaxation_and_ground_state": ["The learned potential PET-OMat, first guess at the structure, which DFT may not use (16 atoms): 6 s on 4 vCPUs (AMD EPYC).", "r²SCAN+rVV10 single point, 3 runs (16 atoms, spin-polarised): from 19 s (16 k-points, light settings) to 47 s (24 k-points) on 4 vCPUs (Intel Xeon), summing to 90 s.", "r²SCAN+rVV10 single point, 14 runs (spin-polarised): from 8 s (16 atoms, 3×3×3 k-mesh, light settings) to 24 s (16 atoms, 96 k-points) on 16 vCPUs, summing to 2.7 min.", "r²SCAN+rVV10 relaxation, 2 runs (16 atoms, 24 k-points, spin-polarised, 5 steps): 16 to 19 s each on 16 vCPUs (AMD EPYC).", "r²SCAN+rVV10 single point with band energies, 2 runs (16 atoms, 96 k-points, spin-polarised): 60 s (bands at 100 k-points) and 63 s (bands at 25 k-points) on 16 vCPUs.", "Together these used 92 vCPU-minutes."]}}